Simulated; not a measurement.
{"formula": "CuGa2AsS2", "space_group": "I-4m2", "property": "point defect", "of": {"defect": "S on As's site"}, "method": {"name": "r²SCAN supercell at one k-point, searched from several starting structures in PBEsol, corrected for its size, and set against HSE06's band edges", "program": "VASP 6.6.1, with our DFT code for the band edges and the permittivity, and pydefect 0.10.1 for the correction"}, "notes": ["Charges from +1 to −3 were calculated, in a supercell of 54 atoms whose images lie 11.5 Å apart. There, at one mean-value k-point, away from Γ, VASP relaxed 21 defect structures with PBEsol, and then, with r²SCAN, the best at each charge that the defect held. A relaxation stops, often at its first step in the second functional, once it is predicted to gain under 4 meV more in the first or 8 meV in the second, and that gain is counted. One that runs out of steps may have up to 50 meV left. The size correction (after Kumagai and Oba) uses a static permittivity of 9.9 to 11.4 by axis, from our DFT code's perturbation theory with r²SCAN. That functional gives this crystal a direct gap of only 0.40 eV, so the permittivity is a rough one, from a coarse k-mesh that avoids the points of high symmetry.", "Only the nearest neighbours are listed, so longer bonds may be left out.", "The remaining notes are on the crystal's structure and ground state.", "r²SCAN puts Cu's and Ag's filled d levels too high, so such a compound's gap is typically 0.6 to 1.1 eV too narrow, and can close."], "caution": "Some of these results are doubtful; see the notes after them.", "structure": {"cell": {"a": 3.841, "c": 16.24}, "sites": [["Cu", "2a", 0, 0, 0], ["Ga", "4e", 0, 0, 0.3393], ["As", "2c", 0, 0.5, 0.25], ["S", "4f", 0, 0.5, 0.5782]], "relaxed_in": "r²SCAN", "starting_structure": "a calculated one, made by putting other elements into a structure from the Materials Project or the Crystallography Open Database and relaxing it with the learned potential PET-OMat"}, "values": {"host_band_gap_eV": 1.16, "stable_charges": [1, 0], "transition_levels": [{"charges": "+1/0", "above_valence_band_eV": 1.15, "below_conduction_band_eV": 0.02, "kind": "shallow donor"}], "formation_energy_with_fermi_level_at_valence_band_top_eV": {"+1": -0.35, "0": 0.8, "-1": 2.41}, "formation_energy_with_fermi_level_in_mid_gap_eV": 0.23, "growth_for_these_energies": {"favours_the_defect": "most", "chemical_potentials_from_elements_at_0_K_eV": {"S": -0.98, "As": -0.33}, "in_equilibrium_with": ["the phases into which the crystal would decompose, in its place", "solid GaAs from the Materials Project", "solid GaS from the Materials Project"]}, "opposite_growth": {"chemical_potentials_from_elements_at_0_K_eV": {"S": -0.97, "As": 0.0}, "in_equilibrium_with": ["the phases into which the crystal would decompose, in its place", "elemental As", "elemental Cu", "solid GaAs from the Materials Project", "solid CuGaS₂ from the Materials Project"], "adds_to_formation_energy_eV": 0.32}}, "ground_state": {"method": "r²SCAN", "program": "our DFT code", "energy_above_hull_meV_per_atom": 39, "magnetic_order": "none"}, "notes_on_the_results": {"notes": ["Aligned by the mean electrostatic potential, HSE06's valence-band top lies 0.57 eV below r²SCAN's, and its conduction-band bottom 0.19 eV above r²SCAN's, whose gap is 0.40 eV with the supercell's settings. Unless it is said below, a deep level stays put while those edges move, so its depth changes by that edge's shift.", "The level (+1/0) is shallow: no deeper state of its electron was found by a search that began in PBEsol, and a hydrogen-like model with a calculated band mass of 0.14 free-electron masses binds it by roughly 0.016 eV. No negative state was found to be stable in the gap (though the crossing (+1/−1) lies only 0.22 eV inside the conduction band).", "At a charge of +1, it has 4 Ga at 2.42 to 2.45 Å, where As had 4 Ga at 2.41 Å.", "At a charge of −1 it or the atoms near it can rearrange, but the best such structure that was found misses being stable by 0.45 eV where it comes nearest: it has 4 Ga at 2.28 to 2.67 Å, where As had 4 Ga at 2.41 Å, and lies 0.4 Å off the site, and one Ga atom has moved 1.1 Å off its site.", "These energies put the crystal 39 meV per atom above its competing phases of other formulas, so it is taken as level with them, which narrows the chemical potentials' range or fixes them.", "These numbers aren't settled, and are only for information. With the Fermi level at the valence-band top, the formation energy came out at 6.70 eV at a charge of −3.", "With the Fermi level at the valence-band top, the formation energy is 4.34 eV at a charge of −2. By these runs that charge is never stable, and in a larger cell the defect may not keep it.", "With the Fermi level less than 0.35 eV above the valence-band top its energy is below zero, so it would form until it had pushed the Fermi level back."], "on_the_method": {"known_error": "This sort of defect wasn't checked systematically, but donors' levels deeper than 0.1 eV were 0.4 eV from measured ones on average, and anion vacancies' 0.6 eV; formation energies were 0.5 eV off for Schottky and Frenkel pairs, nearly all in halides, and a like calculation of neutral oxygen vacancies was 0.8 eV off."}}, "run_times": {"this_property": ["Our DFT code, r²SCAN single point (6 atoms, 72 k-points): 6 s on 4 vCPUs (AMD EPYC).", "Our DFT code, HSE06 single point (6 atoms, 147 k-points): 26 s on 16 vCPUs (AMD EPYC).", "Our DFT code, r²SCAN single point with band energies (6 atoms, 144 k-points, bands at 4 k-points): 7 s on 4 vCPUs (AMD EPYC).", "Our DFT code, r²SCAN DFPT permittivity and Born charges with their ground state (6 atoms, 64 k-points): 2.8 min on 4 vCPUs (AMD EPYC).", "Our DFT code, r²SCAN DFPT Γ-point phonons with their ground state (6 atoms, 64 k-points): 12 min on 4 vCPUs (AMD EPYC).", "pydefect, finite-size charge corrections, 25 runs: 2 to 3 s each on 4 vCPUs (AMD EPYC), summing to 55 s.", "Its runs, timed or not, include those on the perfect crystal, and any on an element, but not those behind its hull of competing phases."]}}